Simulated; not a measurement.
{"formula": "In4Se3", "space_group": "Pnnm", "property": "Seebeck coefficient against doping and temperature", "of": {"carriers": "electrons"}, "method": {"name": "Boltzmann equation at a constant relaxation time, on r²SCAN's bands with spin–orbit coupling and without rVV10", "program": "The DFT code and BoltzTraP2 26.3.1", "known_error": "In our tests on 18 doped crystals with gaps under 1 eV in r²SCAN, it missed 76 measured coefficients by 24 μV/K in the median, and nine in ten by under 100. Our checks add no k-points between the lines that a note describes, so a value can occasionally be off by several times what they show, above all where many bands cross near an edge, as in a supercell."}, "notes": ["The undoped values hang on the gap, and the coefficient above all on the assumption that electrons and holes have the same relaxation time. At 300 K they hold only for a perfect crystal, since a real one's defects can outnumber so few carriers.", "Each mass is that of one parabolic band with as many electrons and the same conductivity or Seebeck coefficient. Those are of the electrons alone, and count the undoped crystal's own among them.", "The values without an axis are for grains of all orientations side by side.", "While one sign of carrier conducts, the coefficient depends on how the relaxation time changes with energy, and not on its length. The second set of values has scattering in proportion to the density of states, which in doped crystals missed measurements by more, nearly always falling short, and sometimes had the wrong sign.", "Doping only moves the Fermi level in the static crystal's bands, which is crude at 10²¹ per cm³. Phonon drag and polarons are left out, and whether the crystal can be so doped or so heated isn't calculated."], "caution": "Some of these results are doubtful; see the notes after them.", "values": {"net_doping_per_cm3": [1e+18, 1e+19, 1e+20, 1e+21], "seebeck_coefficient_microvolt_per_K": {"300 K": [-285, -111, -48, null], "600 K": [-349, -195, -97, null], "900 K": [-219, -258, -143, null]}, "seebeck_coefficient_with_scattering_by_density_of_states_microvolt_per_K": {"300 K": [-253, -84, 14, null], "600 K": [-315, -138, -1, null], "900 K": [-243, -175, -25, null]}, "seebeck_coefficient_by_axis_microvolt_per_K": {"a": {"300 K": [-289, -110, -48, null], "600 K": [-357, -190, -99, null], "900 K": [-264, -258, -150, null]}, "b": {"300 K": [null, -114, -48, null], "600 K": [-334, -206, -95, null], "900 K": [-152, -262, -140, null]}, "c": {"300 K": [-287, -108, -49, null], "600 K": [-360, -188, -96, null], "900 K": [-275, -254, -141, null]}}, "conductivity_over_relaxation_time_1e18_per_ohm_m_s": {"300 K": [0.16, 1.5, 14, null], "600 K": [0.16, 1.5, 13, null], "900 K": [0.42, 1.5, 12, null]}, "conductivity_over_relaxation_time_by_axis_1e18_per_ohm_m_s": {"a": {"300 K": [0.16, 1.6, 12, null], "600 K": [0.16, 1.5, 12, null], "900 K": [0.38, 1.4, 11, null]}, "b": {"300 K": [null, 1.6, 18, null], "600 K": [0.18, 1.7, 17, null], "900 K": [0.54, 1.7, 15, null]}, "c": {"300 K": [0.15, 1.5, 11, null], "600 K": [0.15, 1.4, 11, null], "900 K": [0.34, 1.3, 10, null]}}, "undoped_seebeck_coefficient_microvolt_per_K": {"300 K": null, "600 K": -118, "900 K": -158}, "undoped_seebeck_coefficient_with_scattering_by_density_of_states_microvolt_per_K": {"300 K": -501, "600 K": -296, "900 K": -231}, "undoped_seebeck_coefficient_by_axis_microvolt_per_K": {"a": {"300 K": -393, "600 K": -240, "900 K": -221}, "b": {"300 K": null, "600 K": null, "900 K": -71}, "c": {"300 K": -581, "600 K": -310, "900 K": -238}}, "undoped_conductivity_over_relaxation_time_1e18_per_ohm_m_s": {"300 K": 0.00039, "600 K": 0.054, "900 K": 0.37}, "undoped_conductivity_over_relaxation_time_by_axis_1e18_per_ohm_m_s": {"a": {"300 K": 0.00031, "600 K": 0.045, "900 K": 0.32}, "b": {"300 K": 0.0006, "600 K": 0.078, "900 K": 0.5}, "c": {"300 K": 0.00026, "600 K": 0.038, "900 K": 0.28}}, "undoped_carriers_of_each_sign_per_cm3": {"300 K": 1400000000000000.0, "600 K": 2.2e+17, "900 K": 1.8e+18}, "fermi_level_above_the_conduction_band_bottom_eV": {"300 K": [-0.02, 0.07, 0.32, null], "600 K": [-0.1, 0.04, 0.3, null], "900 K": [-0.13, -0.01, 0.26, null]}, "conductivity_mass_in_electron_masses": {"300 K": [0.17, 0.18, 0.21, null], "600 K": [0.18, 0.19, 0.22, null], "900 K": [0.2, 0.2, 0.23, null]}, "seebeck_mass_in_electron_masses": {"300 K": [0.19, 0.19, 0.35, null], "600 K": [0.21, 0.21, 0.37, null], "900 K": [0.25, 0.27, 0.41, null]}, "highest_power_factor_over_relaxation_time_1e10_W_per_m_K2_s": {"300 K": 5.5, "600 K": 18, "900 K": 34}, "doping_at_that_power_factor_per_cm3": {"300 K": 4e+20, "600 K": 4e+20, "900 K": 4e+20}, "seebeck_coefficient_at_that_power_factor_microvolt_per_K": {"300 K": -38, "600 K": -68, "900 K": -95}, "with_a_coefficient_of_at_least_100_microvolt_per_K": {"highest_power_factor_over_relaxation_time_1e10_W_per_m_K2_s": {"300 K": 2.0, "600 K": 11, "900 K": 34}, "doping_at_that_power_factor_per_cm3": {"300 K": 6e+18, "600 K": 8e+19, "900 K": 4e+20}, "seebeck_coefficient_at_that_power_factor_microvolt_per_K": {"300 K": -142, "600 K": -101, "900 K": -101}}, "gap_of_these_bands_eV": 0.42}, "structure": {"cell": {"a": 12.369, "b": 15.302, "c": 4.099}, "sites": [["In", "4g", 0.0251, 0.1865, 0], ["In", "4g", 0.1048, 0.4253, 0], ["In", "4g", 0.1434, 0.0327, 0], ["In", "4g", 0.1607, 0.7099, 0], ["Se", "4g", 0.3432, 0.4241, 0], ["Se", "4g", 0.3484, 0.0957, 0], ["Se", "4g", 0.3609, 0.7704, 0]], "relaxed_in": "r²SCAN+rVV10", "starting_structure": "a calculated one from the Materials Project"}, "ground_state": {"method": "r²SCAN+rVV10", "program": "dft", "energy_above_hull_meV_per_atom": 9, "magnetic_order": "none"}, "notes_on_the_results": {"notes": ["The undoped crystal's own electrons and holes change the coefficient by 10 μV/K or more up to 10¹⁸ per cm³ at 600 K and up to 10¹⁹ at 900 K, and the second set's often at heavier doping and lower temperature too. Those values hang on the gap, and on giving electrons and holes the same relaxation time. r²SCAN usually makes a gap too narrow. HSE06 gives these bands a gap of 0.59 eV.", "The bands have a gap of 0.42 eV, against a gap of 0.42 eV without spin–orbit coupling.", "The sums count the calculated bands' states within 1.2 eV of the band edges, with BoltzTraP2's limit on the Fermi function's argument (fd._FD_XMAX) set to 60. For the second set, our script finds the mean squared velocity at each energy in bins of 0.005 meV, on up to eight randomly shifted k-meshes.", "BoltzTraP2 interpolated the bands from 517 k-points that symmetry leaves distinct, and misses further points near the edges by about 3 meV. The crystal's lattice planes lie up to 15.3 Å apart, so each k-point near a band edge was put on a line of 16 across the zone, at right angles to those planes. As a check, the sums were repeated with lines of half as many, and with a Fourier series that is smoother from one line to the next, each time with other random shifts. That changes the given tables of Seebeck coefficients and conductivities by 4% or less, with a coefficient's size taken as at least 86 μV/K and at most 500. Any that it changes by over 5%, or doesn't give, is null, as is an axis's coefficient wherever its conductivity is. So is any mass or power factor that rests on one, or itself changes by over 10%, or whose best doping isn't settled.", "A Seebeck coefficient is also null where the Fermi level would lie over 0.5 eV beyond the gap, which wasn't calculated.", "The highest power factor is sought among the dopings of 10¹⁷ to 10²¹ per cm³ that give the coefficient the carriers' own sign, and leave the Fermi level within 0.5 eV of the gap. At 300 and 600 K it is still rising at one of those limits. At 300, 600 and 900 K its coefficient is under 100 μV/K in size, so the carriers' own conduction of heat would leave a poor thermoelectric.", "The remaining notes are on the crystal's structure and ground state.", "In r²SCAN+rVV10, a gap as narrow as this crystal's is often half the real one, or less."]}, "run_times": {"this_property": ["r²SCAN single point (28 atoms, 12 k-points): 23 s on 4 vCPUs (AMD EPYC).", "r²SCAN single point (28 atoms, 60 k-points): 19 s on 16 vCPUs (AMD EPYC).", "r²SCAN single point with band energies, 4 runs (28 atoms, 32 k-points): from 16 s (bands at 7 k-points) to 42 s (bands at 70 k-points) on 16 vCPUs (AMD EPYC), summing to 95 s.", "r²SCAN+SOC single point with band energies, 4 runs (28 atoms, 24 k-points): from 67 s (bands at 18 k-points) to 2.9 min (bands at 57 k-points) on 16 vCPUs (AMD EPYC), summing to 8.2 min.", "r²SCAN+SOC single point with band energies, 4 runs (28 atoms, 24 k-points): from 7.7 min (bands at 99 k-points) to 13 min (bands at 98 k-points) on 16 vCPUs (Intel Xeon), summing to 39 min.", "BoltzTraP2, band interpolation and Boltzmann transport, 3 runs (28 atoms, 16 bands): from 14 s to 28 s (both of those: 517 irreducible k-points) on 4 vCPUs, summing to 63 s.", "Together these used 13 vCPU-hours."]}}